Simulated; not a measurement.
{"material": "amorphous Si₆₀H₂₁N₁₉ at 2.312 g/cm³", "nominal_atomic_percent": {"H": 21.0, "N": 19.0, "Si": 60.0}, "how_its_cells_were_made": "Learned potentials (NEPs) cooled 6 melts of about 115 atoms (starting temperature 2900 to 3300 K) at 6.4 to 29 K/ps, at the stated density. Of several coolings of each, the amorphous one of lowest energy was annealed by the learned potential PET-MAD. The amorphous ones were 6 from NEP89. VASP, in r²SCAN+rVV10 without spin, then relaxed each glass's atoms at 0 K. Springs hindered gas molecules from forming while it was hot. The density is an input. So fast a quench leaves far more dangling bonds than a real film has, and the composition may really crystallise or unmix.", "cell": "Number 1 of 6. One cell's values scatter about the glass's.", "atoms_in_the_cell": {"H": 24, "N": 22, "Si": 69}, "structure": {"method": "A learned potential's quench, last relaxed in r²SCAN+rVV10 by our DFT code.", "cubic_cell_side_angstrom": 11.77, "positions_angstrom": {"H": [[11.45, 1.4, 4.36], [3.53, 3.65, 11.23], [3.32, 10.35, 0.84], [7.69, 6.47, 0.19], [8.11, 1.33, 11.15], [10.63, 2.22, 6.24], [4.94, 5.21, 10.72], [0.47, 1.59, 11.17], [1.87, 5.92, 8.83], [10.45, 2.7, 2.61], [11.23, 11.18, 1.32], [4.96, 11.45, 0.17], [11.09, 7.95, 7.86], [3.04, 8.78, 10.97], [1.65, 0.22, 1.25], [4.99, 0.42, 3.02], [7.07, 10.04, 2.65], [6.9, 9.74, 0.38], [2.56, 11.34, 3.43], [10.88, 6.75, 5.87], [2.93, 0.27, 10.73], [2.16, 2.56, 10.1], [11.27, 7.26, 0.63], [1.38, 10.53, 11.1]], "N": [[6.18, 7.05, 2.19], [0.57, 7.69, 10.12], [0.37, 4.93, 10.69], [1.01, 3.78, 8.16], [0.57, 1.08, 8.64], [10.0, 9.0, 2.02], [2.51, 11.45, 7.49], [10.22, 9.29, 11.09], [1.11, 9.35, 1.67], [3.57, 7.79, 1.66], [8.77, 11.23, 1.05], [10.52, 2.85, 9.7], [0.2, 10.16, 8.87], [0.1, 11.17, 6.21], [10.42, 5.44, 8.6], [3.96, 5.04, 1.78], [7.55, 8.95, 0.41], [1.64, 4.26, 1.11], [10.25, 0.13, 10.4], [11.5, 10.61, 3.82], [2.78, 6.26, 11.24], [5.33, 7.6, 11.33]], "Si": [[8.86, 3.03, 9.04], [10.12, 4.02, 3.63], [9.37, 4.63, 7.4], [5.24, 7.94, 5.87], [7.53, 6.79, 3.3], [2.81, 10.05, 4.15], [3.65, 7.67, 11.72], [2.25, 4.5, 2.73], [1.23, 4.18, 6.45], [3.04, 4.77, 0.28], [7.87, 7.58, 8.87], [7.19, 1.42, 8.82], [4.52, 6.61, 2.54], [1.44, 6.23, 10.19], [6.21, 3.2, 3.99], [4.8, 10.12, 5.33], [8.82, 9.58, 8.17], [7.9, 11.28, 2.61], [10.19, 2.71, 0.91], [5.07, 10.24, 9.09], [9.03, 9.27, 5.89], [9.3, 0.69, 11.76], [11.36, 1.37, 10.0], [5.63, 2.06, 10.4], [1.82, 2.33, 8.67], [6.69, 7.48, 0.6], [9.75, 7.59, 2.98], [1.26, 6.46, 3.54], [6.29, 1.13, 2.77], [1.88, 10.62, 0.72], [7.44, 7.62, 5.44], [8.07, 3.72, 0.99], [11.4, 10.03, 2.23], [10.43, 10.33, 9.7], [3.56, 10.1, 7.27], [9.13, 9.57, 0.64], [7.03, 11.01, 8.09], [7.92, 4.51, 3.19], [5.71, 8.08, 9.68], [11.08, 5.76, 2.41], [10.96, 0.1, 4.89], [6.13, 2.41, 0.86], [5.52, 5.08, 7.66], [9.44, 6.23, 9.88], [0.65, 9.86, 5.13], [4.47, 7.13, 7.97], [0.52, 8.48, 8.58], [0.05, 4.44, 0.56], [2.24, 8.39, 2.6], [10.81, 3.64, 5.81], [7.97, 4.54, 10.58], [2.4, 8.03, 7.3], [4.4, 0.1, 10.62], [2.88, 2.74, 5.5], [4.63, 3.42, 2.33], [6.52, 11.63, 5.88], [4.97, 3.71, 5.9], [10.89, 7.69, 11.05], [4.27, 6.13, 4.8], [8.66, 11.32, 4.83], [3.31, 1.24, 7.26], [2.64, 2.3, 3.22], [11.48, 4.25, 9.24], [2.08, 6.3, 5.7], [10.82, 8.04, 5.1], [5.63, 1.7, 7.03], [7.57, 6.05, 7.1], [5.76, 4.34, 9.86], [0.81, 11.4, 7.79]]}}, "density": {"method": "It's an input.", "g_per_cm3": 2.31}, "pressure": {"method": "The static pressure at that density, in r²SCAN+rVV10 by our DFT code.", "known_error": "It was within 1.5 GPa of VASP's in 19 films. It depends on the quench, and isn't a prediction of a deposited film's stress.", "gpa": 3.1}, "thermal_conductivity": {"method": "Calculated by the harmonic theory of Allen and Feldman, in r²SCAN+rVV10 without spin, by our plane-wave PAW DFT code. That relaxed the cell's atoms again at its volume, to 0.003 eV/Å, and found its force constants by perturbation theory, at 500 eV and the k-point (¼, ¼, ¼). They were interpolated to 4×4×4 wavevectors. The long-ranged forces of the Born charges are left out in this cell, where the filled and empty levels at that k-point, which may be a defect's, lie within 0.5 eV, and the levels there are smeared by 0.05 eV. A mode's diffusivity sums its couplings to the others by the heat flux, and we gave that sum's delta function a Gaussian's standard deviation of 1.3 meV, which is four spacings of the lower half of the modes. The modes have Bose–Einstein statistics, and the structure is frozen at every temperature. Anharmonicity, the long free paths of sound waves, any electrons' heat and a film's interfaces are left out.", "known_error": "It failed its check, and can read far too low. For 17 films of silicon nitride, silicon and carbon at room temperature, it gave a median 0.7 of the measured value, and 0.4 to 1.0 for eight in ten. It told them apart no better than one constant does. Hydrogenated silicon came out at a third of the measured value, and a bulk diamond-like carbon at under a tenth. Three carbon films read 0.8 to 1.5 at room temperature, and 0.4 to 0.9 at 100 K.", "cautions": ["Some of these results are doubtful; see the notes after them."], "at_300_k_w_per_m_k": 0.673, "along_x_y_and_z_at_300_k_w_per_m_k": [0.718, 0.633, 0.67], "by_temperature_w_per_m_k": {"100 K": 0.358, "150 K": 0.493, "200 K": 0.58, "250 K": 0.636, "300 K": 0.673, "400 K": 0.718, "500 K": 0.743, "600 K": 0.757}, "notes_on_the_results": {"cautions": ["In this cell, halving or doubling the Gaussian changes the value at 100 K by 14%."]}}, "run_times": ["r²SCAN+rVV10 relaxation, perturbation theory and Allen–Feldman sums in our DFT code (115 atoms): 700 s on 16 vCPUs (AMD EPYC)."]}